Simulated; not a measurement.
{"formula": "La2Ni3RuP4", "space_group": "P-4m2", "property": "orbital make-up of the electronic states", "method": {"name": "r²SCAN, with Löwdin's projections of the states", "program": "our DFT code", "known_error": "In our tests on 61 crystals, our DFT code and VASP agreed within 0.05 eV on a centre and 1 point on a share nine times in ten, but another choice of orbitals often changes a share by 10 to 60% of itself, and typically moves a centre by 0.1 eV, or by 0.3 for an early metal's d and 0.7 for a metal's p."}, "notes": ["Our DFT code projects the states on free atoms' orbitals, made orthogonal by Löwdin's method, and our own script averages over energy, so counts and shares are approximate.", "A shell's centre is the mean energy of the middle 80% of its filled states, over all its element's atoms, and its marks are the means around their 10% and 90% points. Its count includes its share of the bonds, so a formally empty shell has one too.", "Energies are from the Fermi level, and states are counted down to −12 eV, or −17 for La 5d and P 3p. A shell may have gaps between its marks, so its centre is a mean and needn't be a level. Weight in a distant band can pull a mark far out, and the centre too.", "Densities of states are of both spins, and are converged to about 5%, except beside narrow peaks and in dips. Those at the Fermi level are averaged over about 0.1 eV, so beside a steep edge they take in its tail.", "The rest of the states lies in shells that aren't named, such as most elements' outer s, or in no orbital, as between the atoms. Most metals' empty p shells aren't projected on, so their neighbours' counts and shares take in part of that weight.", "The d shell of La is wide enough to take in part of the neighbours' states, so its weight in the filled states and at the Fermi level can be too high.", "The f shell of La is empty in the free atom, so its count is mixed in from other states, and its weight in the filled states and at the Fermi level depends much on the projection."], "caution": "The crystal's structure or ground state is in some doubt; see the notes after the results.", "values": {"filled_shells": {"La 5d": {"electrons_per_atom": 2.4, "centre_eV": null, "lower_mark_eV": null, "upper_mark_eV": -0.6}, "La 4f": {"electrons_per_atom": 0.2, "centre_eV": -2.31, "lower_mark_eV": -6.2, "upper_mark_eV": -0.3}, "Ni 3d": {"electrons_per_atom": 8.8, "centre_eV": -2.58, "lower_mark_eV": -4.6, "upper_mark_eV": -1.4}, "Ru 4d": {"electrons_per_atom": 7.4, "centre_eV": -2.82, "lower_mark_eV": -5.6, "upper_mark_eV": -0.7}, "P 3p": {"electrons_per_atom": 3.6, "centre_eV": -4.49, "lower_mark_eV": -6.9, "upper_mark_eV": -1.4}}, "states_at_the_fermi_level_per_eV_per_atom": 0.32, "mean_states_per_eV_per_atom_in_ranges_from_the_fermi_level": {"−1.5 to 0 eV": 0.52, "−0.3 to 0 eV": 0.44, "0 to 0.3 eV": 0.39, "0 to 1.5 eV": 0.43}, "shares_at_the_fermi_level_percent": {"Ni 3d": 28, "P 3p": 22, "Ru 4d": 18, "La 5d": 17, "La 4f": 4, "the rest": 10}, "states_at_the_fermi_level_per_eV_per_atom_of_its_element": {"La 5d": 0.28, "La 4f": 0.066, "Ni 3d": 0.3, "Ru 4d": 0.59, "P 3p": 0.18}}, "structure": {"cell": {"a": 4.085, "c": 9.446}, "sites": [["La", "2g", 0, 0.5, 0.2594], ["Ni", "1a", 0, 0, 0], ["Ni", "2g", 0, 0.5, 0.6081], ["Ru", "1b", 0.5, 0.5, 0], ["P", "1c", 0.5, 0.5, 0.5], ["P", "1d", 0, 0, 0.5], ["P", "2g", 0, 0.5, 0.8669]], "relaxed_in": "r²SCAN", "starting_structure": "a calculated one from the Alexandria database"}, "ground_state": {"method": "r²SCAN", "program": "our DFT code", "energy_above_hull_meV_per_atom": 61, "magnetic_order": "ferromagnetic", "kind_of_order_is_decided_in_this_method": false}, "notes_on_the_results": {"notes": ["Part of La 5d lies far down, among the s bands, which pull its lower mark down to −10.2 eV, and can pull its centre too, which comes out at −3.53 eV, so neither is given as a value.", "Within 1.5 eV of the Fermi level the density of states, per eV and atom and averaged over about 0.1 eV, is highest (1.07) at the lower end of that range. Within 1.5 eV of the Fermi level it is lowest (0.24) at +1.30 eV.", "The remaining notes are on the crystal's structure and ground state.", "The magnetic order is undecided, since the lowest states are too close to rank with confidence. DFT often gives a metal weak moments that the real one lacks, so this one's may not be real."]}, "run_times": {"this_property": ["Our DFT code, r²SCAN single point with density of states (10 atoms, 324 k-points, 1,792-point k-mesh for the density of states, spin-polarised): 60 s on 16 vCPUs (AMD EPYC)."]}}